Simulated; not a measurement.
{"step": "CoCl2* + Si* → CoCl* + SiCl*", "covered_by": "Si*, 18 in the cell, or 16.1 a nm²", "face": "CoSi₂(111)", "about": "Part of a network of reactions for the thermal atomic layer deposition of CoSi2 on itself. The slab was cut from the crystal at rev-vdW-DF2's lattice (a = 5.349 Å), and is 10.7 Å thick, with its lowest 50% of atoms held and Si outermost. In rev-vdW-DF2 it had the lowest surface energy of 18 endings of 9 low-index faces that aren't polar, each in its smallest cell, at chemical potentials midway between those of the film's equilibria with its two neighbouring solids. In rev-vdW-DF2's tests of this slab with Cl, CO and an adatom, a finer k-mesh than the energies' moved an energy of adsorption by up to 0.02 eV (1.6%), a wider cell (where the site was the same) by 0.01 eV (1.2%), and more held layers by 0.09 eV (7.5%), where the percentages are of those energies' mean size.", "method": "Plane-wave PAW DFT in our DFT code. rev-vdW-DF2 made the structures and vibrations, from starts that learned potentials proposed, and r²SCAN+rVV10, optB88-vdW and RPBE are single points on those structures. optB88-vdW is close kin to rev-vdW-DF2, so their agreement shows little. RPBE has no dispersion, so it binds large fragments too weakly, to the slab and to each other. A star marks what is adsorbed. Energies are electronic, with no zero-point energy unless they say so. PET-MAD ran with D3 dispersion. The slab is Co36Si72, with its lowest 54 atoms held, in a cell of 1.12 nm² by 30 Å, with a dipole correction. Its k-mesh is 2×2 shifted for structures and 3×3 shifted for energies, which are extrapolated from a Gaussian smearing of 0.2 eV. Each energy had a search for lower electronic states. rev-vdW-DF2's also tested for a magnet, and the other methods have spin only where it found one. In a bond or a structure the slab's atoms are marked (s) and the layer's (l), and z is from the slab's highest atom under the layer alone. Atoms count as bonded within 1.22 times the sum of their covalent radii plus 0.1 Å, and hollows of different stacking aren't told apart. Wavenumbers are with the slab held still, so by the reduced mass the stretch of a bond to one of its atoms is too low, by up to about half where that atom is much the lighter. The layer is held still too, so the stretch of a heavy atom's bond to one of its light atoms can be several times too low. The layer serves as the surface. Its atoms stay near their places in the lowest arrangement found in which all touch the slab, and none of the slab's moves by over about 1.8 Å. Each energy is taken against that layer alone. Whatever the equation names is added to the whole layer. Whether such a layer would form, or last at a process's temperature, isn't tested here. Each reactant and product is at its lowest found, in a cell of its own with the whole layer.", "the_layer_alone_in_rev-vdW-DF2": {"copies_by_their_bonds": {"Si to 1 Si": 9, "Si to 1 Co and 3 Si": 9}, "contacts_of_bonding_length_between_copies": {"Si–Si": 27}}, "search": "The learned potential PET-MAD began 18 scans and 40 guesses with the bonds half made, and refined the lowest. DFT tried 1 of its lowest paths, and a lower one may exist. Moves between sites are taken to be faster than the step.", "known_errors": ["Against 15 barriers of small molecules on Ru, Rh, Ir and NiAl, derived from measurements (three are those of functionals that match molecular beams, one of them RPBE), the mean absolute error was 0.41 eV (46% of the mean size) in rev-vdW-DF2, 0.50 (55%) in r²SCAN+rVV10, 0.35 (39%) in optB88-vdW and 0.16 (18%) in RPBE. On average rev-vdW-DF2 put the 7 from the gas 0.56 eV (77%) too low, the 5 splittings on the surface 0.29 eV (31%) too low and the 3 recombinations 0.28 eV (22%) too high. In rev-vdW-DF2, 29 differences between them of over 0.2 eV (0.87 on average) were 58% off, and 86% had the right sign. So rev-vdW-DF2 missed our pass mark (0.2 eV and 25%, with differences under 50% off and 85% right in sign). RPBE met it. Trends between faces are barely tested. No measured case had a halogen, a precursor or a large ligand, or was on Mo or a silicide.", "In all 26 whole reactions that were checked against tabulated enthalpies (of metal halides, carbonyls and RuO₄), all four methods put the way from the gaseous precursor to the film too far uphill, by a mean 1.6 to 1.9 eV a molecule (47% to 57% of the mean size). Their spread doesn't show this error, and how it's shared among the steps is unknown.", "That check is of clean faces. Among spectators only two values were checked, water's binding among O on Ru and CO's barrier to burning among O on Rh (with 0.44 of a layer, against the measured 0.5), and the mean absolute error was 0.18 eV (20% of the mean size) in rev-vdW-DF2, 0.33 (37%) in r²SCAN+rVV10, 0.18 (21%) in optB88-vdW and 0.27 (30%) in RPBE. These are too few for a pass.", "A lower arrangement may exist. A fragment that is no step's reactant has seldom had such a start.", "Of 161 random states and tops on covered faces, a search twice as long from another seed found one lower by over 0.1 eV for 29 (18%), by 1.12 eV at most, and only a higher one for 25. It found one for 1 of the 2 that had none.", "In 14 random cases with no spin in the narrower cells, VASP's r²SCAN+rVV10 gave the saddles' heights over their two ends within 0.008 eV of this program's on average (1.0% of their mean size), and 0.04 eV at worst."], "outcome": "The top is a saddle that was converged on DFT's forces, with a negative curvature along its mode. DFT relaxations from its two sides gave the structures before and after it. Those could stop at 0.05 eV/Å, so either may be a shelf and no true minimum. It's the highest point of a path of several stages, not all of which DFT followed.", "top_above_the_reactants_eV": {"covered": {"rev-vdW-DF2": 0.29, "r²SCAN+rVV10": 0.5, "optB88-vdW": 0.26, "RPBE": 0.2, "range": "0.30 eV, 96% of their mean size (0.24 eV without RPBE)"}, "clean": {"rev-vdW-DF2": 0.51, "r²SCAN+rVV10": 0.58, "optB88-vdW": 0.41, "RPBE": 0.56}}, "top_above_the_products_eV": {"covered": {"rev-vdW-DF2": 0.32, "r²SCAN+rVV10": 0.5, "optB88-vdW": 0.3, "RPBE": 0.44, "range": "0.20 eV, 51% of their mean size (0.20 eV without RPBE)"}, "clean": {"rev-vdW-DF2": 0.82, "r²SCAN+rVV10": 1.03, "optB88-vdW": 0.7, "RPBE": 1.1}}, "reaction_energy_eV": {"covered": {"rev-vdW-DF2": -0.02, "r²SCAN+rVV10": 0.0, "optB88-vdW": -0.05, "RPBE": -0.24, "range": "0.24 eV, of values near zero (0.05 eV without RPBE)", "signs": "too near zero to tell"}, "clean": {"rev-vdW-DF2": -0.31, "r²SCAN+rVV10": -0.45, "optB88-vdW": -0.29, "RPBE": -0.54}}, "rates": {"about": "By transition-state theory, at kT/h over the highest in free energy of the top and the two sides, with no tunnelling, diffusion or count of equivalent paths. Where two fragments meet, a constant is per site, and is to be multiplied by both coverages. The adsorbate's atoms vibrate harmonically on a rigid slab, with imaginary modes and those under 50 cm⁻¹ raised to that, which understates the entropy of what is loosely bound. They leave out the layer's own vibrations and the entropy of its arrangements.", "°C": [200, 300, 400], "forward": {"rev-vdW-DF2_zero_point_change_to_the_top_eV": -0.01, "rev-vdW-DF2_prefactor_over_the_top_at_300_°C_per_s": "6.5e+12", "log10_rate_constant_per_s": {"rev-vdW-DF2": [9.8, 10.3, 10.7], "r²SCAN+rVV10": [7.5, 8.5, 9.1], "optB88-vdW": [10.1, 10.6, 11.0], "RPBE": [10.7, 11.1, 11.4], "range": [3.2, 2.6, 2.3], "range_without_RPBE": [2.6, 2.1, 1.9]}}, "backward": {"rev-vdW-DF2_zero_point_change_to_the_top_eV": -0.02, "rev-vdW-DF2_prefactor_over_the_top_at_300_°C_per_s": "3.5e+12", "log10_rate_constant_per_s": {"rev-vdW-DF2": [9.4, 9.9, 10.3], "r²SCAN+rVV10": [7.4, 8.3, 9.0], "optB88-vdW": [9.5, 10.0, 10.4], "RPBE": [8.0, 8.8, 9.4], "range": [2.1, 1.7, 1.4], "range_without_RPBE": [2.1, 1.7, 1.4]}}}, "in_rev-vdW-DF2": {"apart": {"CoCl2*": "Co to 4 Si; Cl to 1 Si (×2)", "Si*": "Si to 4 Si", "CoCl*": "Co to 4 Si; Cl to 1 Si", "SiCl*": "Si to 4 Si"}, "along_the_path": {"before": {"eV_against_the_top_on_the_structures_mesh": -0.12, "parting_Co1–Cl3_Å": 2.39, "forming_Cl3–Si4_Å": 2.31, "bonded": "Co to 4 Si; Cl to 1 Si; Si to 3 Si"}, "top": {"eV_against_the_top_on_the_structures_mesh": 0.0, "parting_Co1–Cl3_Å": 3.19, "forming_Cl3–Si4_Å": 2.16, "bonded": "Co to 4 Si; Cl to 1 Si; Si to 3 Si"}, "after": {"eV_against_the_top_on_the_structures_mesh": -0.28, "parting_Co1–Cl3_Å": 4.68, "forming_Cl3–Si4_Å": 2.09, "bonded": "Co to 4 Si; Cl to 1 Si; Si to 4 Si"}}, "at_the_top": {"bonds_to_the_slab_Å": {"Co1–Si(l)": [2.12, 2.27, 2.29, 2.29], "Cl2–Si(l)": [2.3], "Si4–Si(l)": [2.49, 2.5, 2.78]}, "own_bonds_Å": {"Co1–Cl2": 2.25, "Cl3–Si4": 2.16}, "bader_charge_e": -0.92, "bader_charges_e": {"Co1": -0.35, "Cl2": -0.59, "Cl3": -0.71, "Si4": 0.72}, "work_function_eV": {"the_layer_alone": 5.13, "with_it": 5.17}, "wavenumbers_cm-1": "39i 53 59 98 120 163 184 207 234 235 320 401", "structure_Å": "Co1 0.00 0.00 3.41; Cl2 0.08 1.77 4.78; Cl3 0.21 -2.21 5.69; Si4 1.48 -3.04 4.15; Si(l) 1.82 -1.11 2.61; Si(l) -1.87 -1.08 2.66; Si(l) -0.01 2.10 2.50; Si(l) -0.06 -0.07 1.29; Si(l) 1.89 -3.31 1.41; Si(l) 0.03 -4.34 2.59"}}, "notes": ["The equation's Si* is a further atom on the whole layer, which is often bound more weakly than the layer's own, and its coverage isn't the layer's. Handing the same piece to the layer's own atoms is another step, the plain splitting."], "doubts": ["Some of these results are doubtful; see the notes after them."], "notes_on_the_results": {"doubts": ["On PET-MAD 76 of 112 starts of CoCl2* broke up, so it may split as it lands. Its state is only the lowest that stayed whole.", "The new bond has already formed in the minimum before this top. DFT didn't follow the way there, so the barrier may be too low."]}, "run_times": ["a search for a fragment's layers with the learned potential PET-MAD (134 atoms): 4,875 s on 16 vCPUs (AMD EPYC).", "anneals by molecular dynamics, and relaxations with a learned potential, and not DFT (126 atoms): 145 s on one shared H100.", "relaxations with a learned potential, and not DFT (126 atoms): 2 s on one shared H100.", "rev-vdW-DF2 relaxation of a slab in our DFT code, 3 runs (126 atoms): 55 to 87 s each on 16 vCPUs (AMD EPYC).", "rev-vdW-DF2 single point on a slab in our DFT code, with a search for lower electronic states, 4 runs (126 to 130 atoms): 33 to 1,158 s each on 16 vCPUs (AMD EPYC, Intel Xeon).", "a search for a fragment's poses with the learned potential PET-MAD (129 atoms): 1,507 s on 16 vCPUs (AMD EPYC).", "a search for a step's saddles with the learned potential PET-MAD (130 atoms): 2,198 s on 16 vCPUs (AMD EPYC).", "rev-vdW-DF2 search for a saddle and its ends in our DFT code, with the learned potential PET-MAD choosing the steps (130 atoms): 3,213 s on 16 vCPUs (AMD EPYC).", "r²SCAN+rVV10 single point on a slab in our DFT code, with a search for lower electronic states, 2 runs (126 to 130 atoms): 220 to 248 s each on 16 vCPUs (AMD EPYC).", "optB88-vdW single point on a slab in our DFT code, with a search for lower electronic states, 2 runs (126 to 130 atoms): 49 to 64 s each on 16 vCPUs (AMD EPYC).", "RPBE single point on a slab in our DFT code, with a search for lower electronic states, 2 runs (126 to 130 atoms): 60 to 69 s each on 16 vCPUs (AMD EPYC).", "rev-vdW-DF2 force constants of an adsorbate by finite differences in our DFT code (130 atoms): 1,353 s on 16 vCPUs (Intel Xeon)."]}